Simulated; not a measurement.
{"formula": "MgAg3", "space_group": "P6_3/mmc", "property": "plasma frequency and Fermi velocity", "method": {"name": "r²SCAN", "program": "The DFT code and BoltzTraP2 26.3.1", "known_error": "In our tests on 28 metals, its plasma frequencies missed the measured ones by 13% in the median and were mostly too high, most of all in the magnets Fe and FeSn, at 1.7 and 2.6 times the measured."}, "notes": ["The sums over the Fermi surface are at 300 K, without spin–orbit coupling. The plasma frequency is Drude's, unscreened. All electrons are taken to have one mean free path λ, which isn't calculated. Correlations that make electrons heavier are left out."], "caution": "Some of these results are doubtful; see the notes after them.", "values": {"plasma_frequency_eV": 7.76, "rms_fermi_velocity_1e5_m_per_s": 12.5, "resistivity_times_mean_free_path_1e-16_ohm_m2": 10.7, "lowest_plasma_frequency_eV": 7.34, "highest_plasma_frequency_eV": 8.54, "resistivity_times_mean_free_path_along_best_axis_1e-16_ohm_m2": 9.11, "resistivity_times_mean_free_path_along_worst_axis_1e-16_ohm_m2": 11.8}, "structure": {"cell": {"a": 5.832, "c": 4.741}, "sites": [["Mg", "2c", "1/3", "2/3", 0.25], ["Ag", "6h", 0.8335, 0.667, 0.25]], "relaxed_in": "r²SCAN", "starting_structure": "a calculated one from the Alexandria database"}, "ground_state": {"method": "r²SCAN", "program": "dft", "energy_above_hull_meV_per_atom": 0, "magnetic_order": "none"}, "notes_on_the_results": {"notes": ["The plasma frequency is 7.34 eV in the ab plane and 8.54 along c, with a root mean square of 7.76. On their own k-mesh, these sums have 0.26 states per eV and atom at the Fermi level.", "The resistivity times λ is 11.8 × 10⁻¹⁶ Ω m² in the ab plane and 9.11 along c, with a harmonic mean of 10.7.", "A check of the slopes at some points suggests that the interpolation makes the plasma frequency about 5% too low."]}, "run_times": {"this_property": ["r²SCAN single point with band energies, 2 runs (8 atoms, 441 k-points): 13 s (bands at 60 k-points) and 19 s (bands at 128 k-points) on 4 vCPUs (AMD EPYC).", "r²SCAN single point with band energies, 29 runs (8 atoms, 441 k-points): from 8 s (bands at 300 k-points) to 21 s (bands at 1,012 k-points) on 16 vCPUs (AMD EPYC), summing to 7.8 min.", "BoltzTraP2, band interpolation and Boltzmann transport, 5 runs (8 atoms, 6 bands): from 8 s (60 irreducible k-points) to 34 s (1,920 irreducible k-points) on 4 vCPUs (AMD EPYC), summing to 73 s.", "BoltzTraP2, band interpolation and Boltzmann transport, 2 runs (8 atoms, 6 bands): 3.1 min (5,152 irreducible k-points) and 20 min (14,157 irreducible k-points) on 32 vCPUs.", "Together these used 15 vCPU-hours."]}}